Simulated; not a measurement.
{"formula": "KCuF4", "space_group": "P2_1/c", "property": "refractive index and optical absorption", "method": {"name": "r²SCAN by independent particles, moved to HSE06's gap, without excitons, local fields, phonons or spin–orbit coupling", "program": "dft"}, "notes": ["The onsets share the error of HSE06's gap. In our one test on a compound with trivalent Cu, Ag or Au, the mixed-valent AgO, HSE06's gap was a few tenths of an eV narrower than the measured one, though it often overstates other metals' gaps between d levels.", "Coordinates of k are in the reciprocal axes of the conventional cell.", "The remaining notes are on the crystal's structure and ground state.", "In our tests on oxides and fluorides of Cu or Ag that is beyond divalent, the gap in r²SCAN was typically 45 to 65% narrower than HSE06's, which may itself be too wide."], "caution": "Some of these results are doubtful; see the notes after them.", "values": {"refractive_index_at_long_wavelengths": 1.74, "electronic_permittivity": 3.02, "refractive_index_at_589_nm": 1.85, "refractive_index_at_589_nm_by_polarisation": {"perpendicular to the bc plane": 1.67, "along c": 1.88, "along b": 1.99}, "birefringence_at_long_wavelengths": 0.192, "birefringence_at_589_nm": 0.313, "abbe_number": 7.8, "onset_of_direct_absorption_at_1_per_μm_eV": 3.62, "onset_above_band_gap_eV": 0.05, "onset_of_direct_absorption_at_10_per_μm_eV": 3.62, "direct_absorption_at_589_nm_per_μm": 0, "efficiency_of_an_ideal_solar_cell_0.5_μm_thick_by_direct_absorption_percent": 0.8}, "structure": {"cell": {"a": 5.826, "b": 7.925, "c": 8.309, "beta": 110.93}, "sites": [["K", "4e", 0.4101, 0.2483, 0.3524], ["Cu", "2a", 0, 0, 0], ["Cu", "2c", 0, 0, 0.5], ["F", "4e", 0.0012, 0, 0.2143], ["F", "4e", 0.0694, 0.7182, 0.0173], ["F", "4e", 0.3166, 0.0468, 0.5795], ["F", "4e", 0.3191, 0.0394, 0.0792]], "relaxed_in": "r²SCAN", "starting_structure": "a guess, made by putting other elements into another crystal's structure, and relaxing or resizing it with learned potentials"}, "ground_state": {"method": "r²SCAN", "program": "dft", "energy_above_hull_meV_per_atom": 23, "magnetic_order": "none"}, "notes_on_the_results": {"notes": ["The shift to HSE06's gap, of 2.11 eV, is probably set by d or f levels. It would then be false for the other transitions, and this spectrum far from the real one.", "Every transition is moved up by 2.11 eV, which makes the least direct gap 3.62 eV, as in HSE06. The band gap in HSE06 is 3.57 eV, and without phonons nothing is absorbed between the two.", "The transition across r²SCAN's least direct gap, at a point near k = (0, 0.47, 0.04), is weak: its Kane energy 2|p|²/m is 0.63 eV, as a mean over polarisations. That is summed over the 2 transitions within about 0.03 eV of the lowest. No transition at that point up to 3.0 eV higher has a mean Kane energy of 1 eV. But absorption is strong just above that gap, so the transition across the least direct gap doesn't describe the edge.", "The polarisations' onsets lie close together: their spread, from where one reaches 1 per μm to where all do, is 0.04 eV.", "Up to 11 eV, the mean ε₂, smoothed by 0.1 eV, has peaks of 8.8 at 3.7 eV, 1.8 at 5.4 eV, 0.93 at 6.0 eV and 4.6 at 6.8 eV.", "The shift exceeds the gap that it corrects, so the strength of the absorption near the edge is uncertain.", "If this gap lies between the filled and the empty d levels of Cu, HSE06 may overstate it, since in pyrite it sets such levels over 1 eV farther apart than GW does (Zhang and Jiang, 2021, Front. Chem. 9, 747972). The onsets would then be too high, and the index too low.", "In hindsight, the test on AgO probably shows no error of HSE06's.", "The remaining notes are on the crystal's structure and ground state.", "The crystal's relaxation began in space group P-1 with 24 atoms in the primitive cell, and ended within 0.03 Å of the higher symmetry of space group P2_1/c.", "The crystal lies 23 meV per atom above another structure of this formula, one from our own calculations in space group Cmcm."], "on_the_method": {"known_error": "In our test on pyrite, in which so large a shift was set by d levels, this method put the edge of absorption over 1 eV too high."}}, "run_times": {"this_property": ["HSE06 single point with band energies (24 atoms, 48 k-points, bands at 6 k-points): 28 s on 32 vCPUs (AMD EPYC).", "r²SCAN single point with independent-particle optics (24 atoms, 48 k-points, 24-point k-mesh for the optics, 188 bands, k·p interpolation between the k-points): 23 s on 16 vCPUs (AMD EPYC).", "r²SCAN single point with independent-particle optics (24 atoms, 48 k-points, 1 k-point for the optics, 35 empty bands): 10 s on 16 vCPUs (AMD EPYC).", "Together these used 24 vCPU-minutes."]}}